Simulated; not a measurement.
{"formula": "SrW8O24", "space_group": "I-42m", "property": "band gap", "method": {"name": "HSE06, without phonons or spin–orbit coupling, but for the values that name the coupling", "program": "dft", "known_error": "In our tests HSE06 closed several narrow gaps, of up to 0.3 eV, and an optical one of 0.75 eV. A zero can also be false where the real crystal has a lower symmetry."}, "notes": ["No moments were allowed, so a gap that needs them would be missed.", "The calculation keeps the crystal's symmetry, so it could miss a gap that needs orbitals or charges to order, or atoms to pair."], "caution": "The crystal's structure or ground state is in some doubt; see the notes after the results.", "structure": {"cell": {"a": 7.617, "c": 15.459}, "sites": [["Sr", "2a", 0, 0, 0], ["W", "8i", 0.2398, 0.2398, 0.3834], ["W", "8i", 0.2453, 0.2453, 0.1364], ["O", "8i", 0.2467, 0.2467, 0.0011], ["O", "8i", 0.2481, 0.2481, 0.2524], ["O", "16j", 0.0012, 0.2469, 0.8769], ["O", "16j", 0.0025, 0.2491, 0.6252]], "relaxed_in": "r²SCAN+U (U = 3 eV on W)", "starting_structure": "a guess, made by putting other elements into another crystal's structure, and relaxing or resizing it with learned potentials"}, "values": {"band_gap_eV": 0.0, "band_gap_with_spin_orbit_eV": 0.0}, "ground_state": {"method": "r²SCAN+U", "program": "dft", "energy_above_hull_meV_per_atom": 17, "band_gap_eV": 0.0, "band_gap_with_spin_orbit_eV": 0.0, "magnetic_order": "none"}, "notes_on_the_results": {"notes": ["When HSE06 is made self-consistent with spin–orbit coupling, there is still no gap.", "The remaining notes are on the crystal's structure and ground state.", "The crystal's relaxation began in space group I-4 with 33 atoms in the primitive cell, and ended within 0.03 Å of the higher symmetry of space group I-42m.", "The ground state's Fermi level lies about 0.7 eV above a gap of about 1.4 eV, with 2 electrons between them for every 33 atoms.", "The crystal comes out as a metal with its U, which suits insulators: a U favours moments, and an order of charges or orbitals that would open a gap can be missed."]}, "run_times": {"this_property": ["HSE06 single point with band energies, 2 runs (33 atoms, 32 k-points, bands at 5 k-points): 2.2 to 2.9 min each on 16 vCPUs (Intel Xeon).", "HSE06 single point (33 atoms, 32 k-points): 57 s on 16 vCPUs (Intel Xeon).", "r²SCAN single point (33 atoms, 3×3×3 k-mesh): 35 s on 4 vCPUs (Intel Xeon).", "r²SCAN single point (33 atoms, 200 k-points): 58 s on 16 vCPUs (Intel Xeon).", "r²SCAN single point with band energies (33 atoms, 5×5×5 k-mesh, bands at 80 k-points): 50 s on 16 vCPUs (Intel Xeon).", "r²SCAN+SOC single point with band energies (33 atoms, 75 k-points, with a search for the band edges over many further k-points): 3.7 min on 16 vCPUs (Intel Xeon).", "HSE06+SOC single point with band energies (33 atoms, 32 k-points, bands at 2 k-points): 19 min on 16 vCPUs (Intel Xeon).", "Together these used 8.1 vCPU-hours.", "Of these, the runs added for a hybrid functional (methods run: HSE06) used 35 vCPU-minutes.", "Of these, the runs added for HSE06 with spin–orbit coupling (methods run: HSE06, r²SCAN, r²SCAN+SOC, HSE06+SOC) used 7.5 vCPU-hours.", "A calculation may also rest on runs that weren't added for it."]}}